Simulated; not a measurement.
{"series": "P on Pb's site in different crystals", "what_changes": "the host, in order of its band gap", "about": "These values are gathered from the members' own records, and the series may have further members that aren't given here. A pair of members is compared in the methods that have both. The methods disagree on it if two put it in opposite orders, each by more than any stated margin, and it's otherwise too close to tell if one is within that margin. Signs are counted likewise. A percentage is null where the mean size is within the margin. Agreement between methods doesn't show that they're right.", "quantities": [{"quantity": "the donor level, at which it stops being positive, in eV below the conduction-band bottom", "methods_and_checks": ["Each member is one guest atom in a supercell at one k-point, corrected for the cell's size, and usually by a larger cell in r²SCAN, which in narrow gaps has four. With VASP its structures were searched for in PBEsol and relaxed in r²SCAN, with rVV10 where that is named. The hybrids HSE06 and DD-RSH-CAM, in our DFT code, start mainly from those and from each other's, and r²SCAN's levels are set against HSE06's band edges, so the three aren't independent. Spin–orbit coupling is left out. Where an element has several sites, members may be on different ones. A value that isn't settled is left out, and the members' own records have further doubts. On 104 measured levels r²SCAN was 14% of the gap off on average, which passed our mark. It missed on 3d metals on a site and in Ge. On 105 measured levels HSE06 was 13% of the gap off on average, which passed our mark. It missed on 3d metals on a site, on interstitials and in Ge. On 98 measured levels DD-RSH-CAM was 16% of the gap off on average, which passed our mark. It missed on 3d metals on a site, on interstitials, in Ge, on single acceptors, on interstitial hydrogen and on 3d metals. The tests of the method as it's run here weren't blind: the calculation, and our rules for which values count, were refined after results on those cases had been seen, though nothing was fitted to them. In earlier blind tests against measurement, all three passed our mark on hydrogen and missed it on single donors, and r²SCAN passed it on 3d metals and missed it on single acceptors. A level in the gap is never negative, so the tally of signs says nothing here."], "members": [{"member": "PbSe (Fm-3m)", "note": "A hydrogen-like model gives it in each method.", "r²SCAN+rVV10": 0.0, "HSE06": 0.0, "DD-RSH-CAM": 0.0}, {"member": "PbS (Fm-3m)", "note": "A hydrogen-like model gives it in each method.", "r²SCAN+rVV10": 0.0, "HSE06": 0.0, "DD-RSH-CAM": 0.0}, {"member": "PbTiO3 (P4mm)", "note": "It rests on a trapped carrier's orbital in r²SCAN.", "r²SCAN": 0.24, "HSE06": 0.35, "DD-RSH-CAM": 1.05}], "agreement": {"margin": 0.05, "all methods": {"on_each_member's_sign": {"agree": 1, "disagree": 0, "too_close_to_tell": 2}, "on_each_pair's_order": {"agree": 2, "disagree": 0, "too_close_to_tell": 1}}, "DD-RSH-CAM against HSE06": {"on_each_member's_sign": {"agree": 1, "disagree": 0, "too_close_to_tell": 2}, "on_each_pair's_order": {"agree": 2, "disagree": 0, "too_close_to_tell": 1}, "mean_difference": 0.233, "mean_absolute_difference_as_percent_of_the_mean_size": 200.0, "mean_absolute_difference_in_changes_between_members_as_percent_of_their_mean_size": 200.0}, "r²SCAN+rVV10 against HSE06": {"on_each_member's_sign": {"agree": 0, "disagree": 0, "too_close_to_tell": 2}, "on_each_pair's_order": {"agree": 0, "disagree": 0, "too_close_to_tell": 1}, "mean_difference": 0.0, "mean_absolute_difference_as_percent_of_the_mean_size": null, "mean_absolute_difference_in_changes_between_members_as_percent_of_their_mean_size": null}}}, {"quantity": "formation energy from the elements at 0 K, with the Fermi level in mid-gap, in eV", "methods_and_checks": ["The guest comes from its element at 0 K, and any atom that it replaces returns to its own, so no compound limits their chemical potentials. The Fermi level is in the middle of HSE06's gap, and each method has its own lowest charge there. The elements have r²SCAN's structures and magnetic orders in each method, but for weak moments and moves worth under 0.05 eV, and any change that r²SCAN found in a larger supercell is added in each. Unless it's noted otherwise, the r²SCAN and rev-vdW-DF2 values are VASP's, shifted by our DFT code's difference from it on single points in r²SCAN. The HSE06 value comes from the same code and supercells as its levels, with no dispersion forces. The rev-vdW-DF2 value comes from single points in VASP on r²SCAN's structures and spins, at each charge within 0.5 eV of the lowest in r²SCAN. HSE06's and rev-vdW-DF2's formation energies haven't been checked against measurements."], "members": [{"member": "PbSe (Fm-3m)", "r²SCAN+rVV10": 2.26, "HSE06": 2.02, "rev-vdW-DF2": 2.02}, {"member": "PbS (Fm-3m)", "r²SCAN+rVV10": 1.9, "HSE06": 1.58, "rev-vdW-DF2": 1.8}, {"member": "PbTiO3 (P4mm)", "r²SCAN": 0.67, "HSE06": 0.2, "rev-vdW-DF2": 0.66}], "agreement": {"margin": 0.1, "all methods": {"on_each_member's_sign": {"agree": 3, "disagree": 0}, "on_each_pair's_order": {"agree": 3, "disagree": 0}}, "rev-vdW-DF2 against HSE06": {"on_each_member's_sign": {"agree": 3, "disagree": 0}, "on_each_pair's_order": {"agree": 3, "disagree": 0}, "mean_difference": 0.227, "mean_absolute_difference_as_percent_of_the_mean_size": 17.9, "mean_absolute_difference_in_changes_between_members_as_percent_of_their_mean_size": 25.3}, "r²SCAN+rVV10 against HSE06": {"on_each_member's_sign": {"agree": 2, "disagree": 0}, "on_each_pair's_order": {"agree": 1, "disagree": 0}, "mean_difference": 0.28, "mean_absolute_difference_as_percent_of_the_mean_size": 15.6, "mean_absolute_difference_in_changes_between_members_as_percent_of_their_mean_size": 18.2}}}]}